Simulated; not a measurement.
{"formula": "LiInMo3O8", "space_group": "P3m1", "property": "point defect", "of": {"defect": "F on O's site", "site": ["O", "3d", 0.1587, 0.8413, 0.7795]}, "method": {"name": "r²SCAN supercell at one k-point, searched from several starting structures in PBEsol, corrected for its size, and set against HSE06's band edges", "program": "VASP 6.6.1, with our DFT code for the band edges and the permittivity, and pydefect 0.10.1 for the correction"}, "notes": ["Only the nearest neighbours are listed, so longer bonds may be left out. In such a compound of Mo, HSE06's gap may be too wide as well as too narrow, and the levels' depths err with it. The edges' error also passes into the formation energies of charged states, and of those with a shallow or localised carrier.", "The remaining notes are on the crystal's structure and ground state.", "The gap in r²SCAN is typically 20 to 30% too narrow, by our tests."], "caution": "Some of these results are doubtful; see the notes after them.", "structure": {"cell": {"a": 5.737, "c": 5.02}, "sites": [["Li", "1a", 0, 0, 0], ["In", "1b", "1/3", "2/3", 0.0331], ["Mo", "3d", 0.813, 0.187, 0.555], ["O", "1a", 0, 0, 0.3604], ["O", "1c", "2/3", "1/3", 0.8352], ["O", "3d", 0.1587, 0.8413, 0.7795], ["O", "3d", 0.5007, 0.4993, 0.3174]], "relaxed_in": "r²SCAN", "starting_structure": "a calculated one from the Materials Project"}, "values": {"host_band_gap_eV": 2.68, "stable_charges": [1, 0], "further_charges_may_be_stable": true, "transition_levels": [{"charges": "+1/0", "above_valence_band_eV": null, "below_conduction_band_eV": null}], "formation_energy_with_fermi_level_at_valence_band_top_eV": {"+1": -1.03, "0": null}, "formation_energy_with_fermi_level_in_mid_gap_eV": 0.31, "growth_for_these_energies": {"favours_the_defect": "most", "chemical_potentials_from_elements_at_0_K_eV": {"F": -3.82, "O": -3.07}, "in_equilibrium_with": ["solid MoO₂ from the Materials Project", "solid LiF from the Materials Project", "solid MoIn₄ from Alexandria", "solid InOF from the Materials Project"]}, "unpaired_electrons": {"+1": 0, "0": 1}}, "ground_state": {"method": "r²SCAN", "program": "our DFT code", "energy_above_hull_meV_per_atom": 0, "magnetic_order": "none"}, "notes_on_the_results": {"notes": ["Charges from +1 to −1 were calculated, in a supercell of 78 atoms whose images lie 9.9 Å apart. There, at one mean-value k-point, away from Γ, VASP relaxed twelve defect structures with PBEsol, and then, with r²SCAN, the best at each charge that the defect held. A relaxation stops, often at its first step in the second functional, once it is predicted to gain under 4 meV more in the first or 8 meV in the second, and that gain is counted. One that runs out of steps may have up to 50 meV left. The size correction (after Kumagai and Oba) uses a static permittivity of 8.5 to 16.1 by axis. Of three sites it is on the one that is lowest at a charge of +1, by 0.20 and 0.37 eV in PBEsol. Its other charges were started only there, and on another site its levels may differ. Of the four sites that O has, only three were calculated.", "Aligned by the mean electrostatic potential, HSE06's valence-band top lies 0.56 eV below r²SCAN's, and its conduction-band bottom 0.39 eV above r²SCAN's, whose gap is 1.73 eV with the supercell's settings. Unless it is said below, a deep level stays put while those edges move, so its depth changes by that edge's shift.", "It isn't known whether the defect can turn negative.", "At a charge of +1, it has 1 Li at 1.94 Å, 2 Mo at 2.23 Å and 1 In at 2.25 Å, where O had 1 Li at 1.93 Å, 2 Mo at 2.07 Å and 1 In at 2.15 Å. At a charge of 0 the defect has the localised electron. 36% of its orbital is on one Mo, with 31% in all on two more Mo and 17% in all on two O nearby. The first Mo's 5 bonds to O, of 1.90 to 2.10 Å, change by between −0.01 and +0.06 Å, and its bond to F, of 2.23 Å, hardly changes.", "The following capture's numbers are only for information, and aren't settled, since the energy of one of its two charges isn't. At a charge of 0 the defect can capture a hole from the valence-band top, which frees 1.95 eV. The atoms then move, by 1.0 amu^½ Å in mass-weighted distance, and give 0.48 eV to phonons, so the emission peaks at 1.47 eV. Of that relaxation, 0.19 eV is the correction for the cell's size, mostly for the ions' polarisation beyond it. The motion and its forces are only those within the cell. By the forces that set off that motion, the phonons' mean energy is 78 meV, and so the Huang–Rhys factor is 6.2. That makes the band 0.46 eV wide at half its height in the cold, and 0.48 eV at 300 K. The two states' parabolas cross 1.1 eV up, which is the classical barrier to capture without light. Any error in HSE06's gap passes into these energies.", "At a charge of −1 the extra electrons spread widely from each of the search's usual starting structures that settled in PBEsol, whose conduction band lies too low. So four distorted starting structures were relaxed again at a k-point where that band lies 0.10 eV higher. None gave a settled structure with those electrons localised in the gap. A DX centre isn't ruled out.", "At a charge of 0 the electron is loosely trapped. In our tests such ones came out up to 1.1 eV deeper than in HSE06, so that charge's energy and levels aren't settled.", "These numbers aren't settled, and are only for information. With the Fermi level at the valence-band top, the formation energy came out at 0.93 eV at a charge of 0. A localised carrier's energy is from an orbital of the distorted cell without it, and moves with its band edge from r²SCAN to HSE06. Counted from the valence-band top, the runs put the level (+1/0) at 1.95 eV.", "F₂ and O₂ are taken as no richer than at 1000 K and 1 bar, and all else is at 0 K. With the Fermi level less than 1.03 eV above the valence-band top its energy is below zero, so it would form until it had pushed the Fermi level back."], "on_the_method": {"known_error": "Twenty donors' levels were 0.15 eV from measured ones on average, but the seven deeper than 0.1 eV were 0.4 off and the worst 1.4; formation energies were 0.5 eV off for Schottky and Frenkel pairs, nearly all in halides, and a like calculation of neutral oxygen vacancies was 0.8 eV off."}}, "run_times": {"this_property": ["Our DFT code, r²SCAN single point (13 atoms, 80 k-points): 7 s on 4 vCPUs (Intel Xeon).", "Our DFT code, HSE06 single point with band energies (13 atoms, 80 k-points, bands at 2 k-points): 38 s on 16 vCPUs (Intel Xeon).", "Our DFT code, r²SCAN single point with band energies (13 atoms, 150 k-points, bands at 4 k-points): 11 s on 4 vCPUs (Intel Xeon).", "Our DFT code, r²SCAN DFPT Γ-point phonons, permittivity and Born charges with their ground state (13 atoms, 150 k-points, further k-points of its own for the field's response): 49 s on 16 vCPUs (Intel Xeon).", "pydefect, finite-size charge corrections, 15 runs: 2 to 3 s each on 4 vCPUs, summing to 33 s.", "Its runs, timed or not, include those on the perfect crystal, and any on an element, but not those behind its hull of competing phases."]}}